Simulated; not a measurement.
{"formula": "Cu2MnSb", "space_group": "P4/mmm", "property": "plasma frequency and Fermi velocity", "method": {"name": "r²SCAN", "program": "The DFT code and BoltzTraP2 26.3.1", "known_error": "In our tests on 28 metals, its plasma frequencies missed the measured ones by 13% in the median and were mostly too high, most of all in the magnets Fe and FeSn, at 1.7 and 2.6 times the measured."}, "notes": ["BoltzTraP2 interpolated the bands from 420 irreducible k-points. The sums over the Fermi surface are at 300 K, without spin–orbit coupling. The plasma frequency is Drude's, unscreened. All electrons are taken to have one mean free path λ, which isn't calculated. Correlations that make electrons heavier are left out.", "These are the figures of the magnetic order that is given, and can change much with that order.", "The remaining notes are on the crystal's structure and ground state.", "r²SCAN can give a metal moments that are too large, or that the real one lacks, and can choose the wrong order."], "structure": {"cell": {"a": 3.931, "c": 3.929}, "sites": [["Cu", "2e", 0, 0.5, 0.5], ["Mn", "1a", 0, 0, 0], ["Sb", "1c", 0.5, 0.5, 0]], "relaxed_in": "r²SCAN", "starting_structure": "a calculated one from the Alexandria database"}, "values": {"plasma_frequency_eV": 4.49, "rms_fermi_velocity_1e5_m_per_s": 5.27, "resistivity_times_mean_free_path_1e-16_ohm_m2": 14.2, "lowest_plasma_frequency_eV": 4.09, "highest_plasma_frequency_eV": 5.19, "resistivity_times_mean_free_path_along_best_axis_1e-16_ohm_m2": 10.6, "resistivity_times_mean_free_path_along_worst_axis_1e-16_ohm_m2": 17.1}, "ground_state": {"method": "r²SCAN", "program": "dft", "energy_above_hull_meV_per_atom": 139, "magnetic_order": "antiferromagnetic"}, "notes_on_the_results": {"notes": ["The plasma frequency is 4.09 eV in the ab plane and 5.19 along c, with a root mean square of 4.49. On their own k-mesh, these sums have 0.42 states per eV and atom at the Fermi level.", "The resistivity times λ is 17.1 × 10⁻¹⁶ Ω m² in the ab plane and 10.6 along c, with a harmonic mean of 14.2."]}, "run_times": {"this_property": ["r²SCAN single point with band energies, 5 runs (8 atoms, 1,728 k-points, spin-polarised): from 23 s (bands at 420 k-points) to 57 s (bands at 320 k-points) on 16 vCPUs, summing to 3.1 min.", "BoltzTraP2, band interpolation and Boltzmann transport, 3 runs (8 atoms, 14 bands): from 13 s (70 irreducible k-points) to 17 s (420 irreducible k-points) on 4 vCPUs (Intel Xeon), summing to 45 s.", "Together these used 52 vCPU-minutes."]}}